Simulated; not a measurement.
{"formula": "Cr3NiSb4", "space_group": "P-3m1", "property": "relaxed structure and formation energy", "method": {"name": "r²SCAN", "program": "dft", "known_error": "On magnetic metals in our tests, it missed measured formation enthalpies by 0.08 eV per atom and volumes by 2% on average. Its competing phases and elements may have used any of our builds. Put on one zero, their energies agreed within 0.13 meV per atom in nine of ten, but about one magnetic run in fifty ended in another state."}, "notes": ["A learned potential took the relaxation's first steps, and DFT finished it. No distortion of lower symmetry was looked for, except any that an order of spins or orbitals brings, so the crystal may be unstable against one.", "The values with spin–orbit coupling rest on a further run, with no atom moved and the spins started along c. All the others leave it out.", "The hull is built from a list of measured and predicted phases of these elements, in the same method. Most of those were relaxed by a learned potential and then loosely by DFT, which in a few left the potential's cell as it was.", "In our tests the cohesive energies of 22 transition metals missed by 0.4 eV per atom on average, and a compound carries its elements' errors in proportion.", "The states at the Fermi level are averaged over about 0.1 eV.", "A label such as Cr1 counts that element's sites, in the structure's order.", "The relaxed crystal is itself among the listed phases, one from the Materials Project.", "r²SCAN puts the magnetic metals Cr, Fe and Co too low in energy beside many of their compounds, so one that has been made can seem unstable, most of all where that element is among its competing phases. In our tests, the formation energies of CoSb, Co₂P, Zr₂Co, HfCo₂, FeGe, FeSi and Cr₃Si lay about 0.1 to 0.2 eV per atom above measured ones, but those of Pt's alloys with Cr or Fe (CrPt₃, FePt, FePt₃ and Fe₃Pt) lay about as far below.", "r²SCAN can give a metal moments that are too large, or that the real one lacks, and can choose the wrong order.", "r²SCAN's large moments on Cr made several metals' volumes over 5% too large in our tests."], "structure": {"cell": {"a": 4.108, "c": 10.985}, "sites": [["Cr", "1a", 0, 0, 0], ["Cr", "2c", 0, 0, 0.254], ["Ni", "1b", 0, 0, 0.5], ["Sb", "2d", "1/3", "2/3", 0.1265], ["Sb", "2d", "1/3", "2/3", 0.6109]], "relaxed_in": "r²SCAN", "before_relaxation": {"source": "a calculated one from the Materials Project", "space_group": "P-3m1", "cell": {"a": 4.038, "c": 11.343}, "sites": [["Cr", "1a", 0, 0, 0], ["Cr", "2c", 0, 0, 0.2563], ["Ni", "1b", 0, 0, 0.5], ["Sb", "2d", "1/3", "2/3", 0.1266], ["Sb", "2d", "1/3", "2/3", 0.612]]}}, "values": {"formation_energy_eV_per_atom": -0.151, "energy_above_hull_meV_per_atom": 23, "cohesive_energy_eV_per_atom": 3.31, "band_gap_eV": 0.0, "states_at_fermi_level_per_eV_per_atom": 0.25, "unenhanced_sommerfeld_coefficient_mJ_per_K2_per_mol_of_atoms": 0.59, "density_g_per_cm3": 7.26, "volume_Å3_per_atom": 20.06, "magnetic_order": "ferrimagnetic", "kind_of_order_is_decided_in_this_method": true, "net_moment_μB_per_formula_unit": 4.4, "formation_energy_with_spin_orbit_eV_per_atom": -0.149, "band_gap_with_spin_orbit_eV": 0.0, "states_at_fermi_level_with_spin_orbit_per_eV_per_atom": 0.25, "dimensions_of_bonding": 3, "is_polar": false, "nearest_neighbours_Å": {"Ni–Sb": 2.67, "Cr–Ni": 2.7, "Cr–Sb": 2.75}, "neighbours": {"Cr1": "6 Sb at 2.75 Å and 2 Cr at 2.79 Å", "Cr2": "1 Ni at 2.70 Å, 6 Sb (3 at 2.75 and 3 at 2.80 Å) and 1 Cr at 2.79 Å", "Ni": "6 Sb at 2.67 Å and 2 Cr at 2.70 Å", "Sb1": "6 Cr at 2.75 Å", "Sb2": "3 Ni at 2.67 Å and 3 Cr at 2.80 Å"}, "shortest_distances_of_other_pairs_Å": {"Sb–Sb": 3.4}, "lowest_mixture_of_other_formulas": [{"formula": "CrSb", "space_group": "P6_3/mmc", "share_of_atoms": 0.75, "formation_energy_eV_per_atom": -0.147, "structure_is_from": "the Materials Project"}, {"formula": "NiSb", "space_group": "P6_3/mmc", "share_of_atoms": 0.25, "formation_energy_eV_per_atom": -0.255, "structure_is_from": "the Materials Project"}], "energy_above_that_mixture_meV_per_atom": 23}, "notes_on_the_results": {"notes": ["The formation energy is relative to antiferromagnetic bcc Cr, ferromagnetic fcc Ni and rhombohedral Sb.", "Another structure of this formula, one built by analogy with a form of Cr₃NiP₄, in space group P2/m, lies 7 meV per atom above the crystal."]}, "run_times": {"relaxation_and_ground_state": ["The learned potential PET-OMat, first guess at the structure, which DFT may not use (8 atoms): 9 s on 4 vCPUs (AMD EPYC).", "r²SCAN single point, 8 runs (8 atoms, spin-polarised): from 11 s (72 k-points) to 34 s (400 k-points, light settings) on 4 vCPUs (Intel Xeon), summing to 3.2 min.", "r²SCAN single point, 15 runs (spin-polarised): from 8 s (16 atoms, 200 k-points, light settings) to 52 s (32 atoms, 144 k-points, light settings) on 16 vCPUs, summing to 6.3 min.", "r²SCAN relaxation, 4 runs (spin-polarised): from 13 s (8 atoms, 243 k-points, 6 steps) to 47 s (16 atoms, 162 k-points, 5 steps) on 16 vCPUs (Intel Xeon), summing to 1.9 min.", "r²SCAN single point with band energies (8 atoms, 576 k-points, bands at 166 k-points, spin-polarised): 26 s on 16 vCPUs (Intel Xeon).", "r²SCAN single point with density of states (8 atoms, 144 k-points, 1,152-point k-mesh for the density of states, spin-polarised): 13 s on 16 vCPUs (Intel Xeon).", "r²SCAN+SOC single point with density of states (8 atoms, 144 k-points, 1,152-point k-mesh for the density of states): 27 s on 16 vCPUs (Intel Xeon).", "Together these used 2.7 vCPU-hours."]}}